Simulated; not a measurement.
{"formula": "YFeGa5", "space_group": "P4/mmm", "property": "magnetic moments under pressure", "method": {"name": "r²SCAN, from cells of slightly less and more volume with the shape and atoms relaxed, at 0 K", "program": "dft", "known_error": "In our tests of r²SCAN on three strongly magnetic metals, the net moment's fall with pressure was within 12% of the measured one in two of them, but three times too small in YFe₂, and in 29 crystals whose d ln m/d ln V was 1 or more, another meta-GGA found no magnetic order in half, and typically differed by a factor of two in the rest."}, "notes": ["The remaining notes are on the crystal's structure and ground state.", "r²SCAN puts the magnetic metals Cr, Fe and Co too low in energy beside many of their compounds, so one that has been made can seem unstable, most of all where that element is among its competing phases.", "r²SCAN can give a metal moments that are too large, or that the real one lacks, and can choose the wrong order."], "values": {"log_moment_slope_with_log_volume": 1.45, "hydrostatic_bulk_modulus_GPa": 84.1}, "structure": {"cell": {"a": 4.226, "c": 6.84}, "sites": [["Y", "1a", 0, 0, 0], ["Fe", "1b", 0, 0, 0.5], ["Ga", "1c", 0.5, 0.5, 0], ["Ga", "4i", 0, 0.5, 0.3106]], "relaxed_in": "r²SCAN", "starting_structure": "a calculated one from the Alexandria database"}, "ground_state": {"method": "r²SCAN", "program": "dft", "energy_above_hull_meV_per_atom": 8, "magnetic_order": "antiferromagnetic"}, "notes_on_the_results": {"notes": ["With 2% less and more volume (steps of 0.02 in ln V), and the shape and atoms relaxed, in the same magnetic order, the pressure changes by +1.76 and −1.60 GPa, which is a bulk modulus of 84.1 GPa. Each 1% of volume changes a by 0.36% and c by 0.29%.", "The integral of the spin density's size, which is 0.39 μB per atom, changes by −2.94% when squeezed and by +2.87% when stretched, so d ln m/d ln V is 1.45."]}, "run_times": {"this_property": ["r²SCAN relaxation in a fixed cell, 5 runs (14 atoms, 392 k-points, spin-polarised): from 17 s (1 step) to 45 s (3 steps) on 16 vCPUs (AMD EPYC), summing to 2.4 min."]}}